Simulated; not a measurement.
{"formula": "CoPt3", "space_group": "C2/m", "property": "plasma frequency and Fermi velocity", "method": {"name": "r²SCAN", "program": "The DFT code and BoltzTraP2 26.3.1", "known_error": "In our tests on 28 metals, its plasma frequencies missed the measured ones by 13% in the median and were mostly too high, most of all in the magnets Fe and FeSn, at 1.7 and 2.6 times the measured."}, "notes": ["BoltzTraP2 interpolated the bands from 2577 irreducible k-points. The sums over the Fermi surface are at 300 K, without spin–orbit coupling. The plasma frequency is Drude's, unscreened. All electrons are taken to have one mean free path λ, which isn't calculated. Correlations that make electrons heavier are left out.", "These are the figures of the magnetic order that is given, and can change much with that order.", "The remaining notes are on the crystal's structure and ground state.", "r²SCAN puts the magnetic metals Cr, Fe and Co too low in energy beside many of their compounds, so one that has been made can seem unstable, most of all where that element is among its competing phases.", "r²SCAN can give a metal moments that are too large, or that the real one lacks, and can choose the wrong order."], "structure": {"cell": {"a": 9.093, "b": 2.738, "c": 4.732, "beta": 100.57}, "sites": [["Co", "2a", 0, 0, 0], ["Pt", "2d", 0, 0.5, 0.5], ["Pt", "4i", 0.255, 0, 0.7556]], "relaxed_in": "r²SCAN", "starting_structure": "a calculated one from the Alexandria database"}, "values": {"plasma_frequency_eV": 5.86, "rms_fermi_velocity_1e5_m_per_s": 4.42, "resistivity_times_mean_free_path_1e-16_ohm_m2": 7.28, "lowest_plasma_frequency_eV": 4.78, "highest_plasma_frequency_eV": 7.08, "resistivity_times_mean_free_path_along_best_axis_1e-16_ohm_m2": 5.14, "resistivity_times_mean_free_path_along_worst_axis_1e-16_ohm_m2": 10.7, "spin_polarisation_of_current_percent": 16}, "ground_state": {"method": "r²SCAN", "program": "dft", "energy_above_hull_meV_per_atom": 52, "magnetic_order": "ferromagnetic"}, "notes_on_the_results": {"notes": ["The plasma frequency is 7.08 eV along b, 5.48 along c and 4.78 normal to the bc plane, with a root mean square of 5.86.", "The resistivity times λ is 5.14 × 10⁻¹⁶ Ω m² along b, 8.07 at 8° from c and 10.7 at 8° from the normal to the bc plane, with a harmonic mean of 7.28.", "The mean plasma frequency is 4.46 eV for the majority spin and 3.80 eV for the minority spin, which add in squares. In these sums the two spins have 0.33 and 0.65 states per eV and atom, with root-mean-square velocities of 5.80 and 3.52 × 10⁵ m/s. With one relaxation time, the current's spin polarisation is 16%, in favour of the majority spin.", "The remaining notes are on the crystal's structure and ground state.", "The crystal lies 52 meV per atom above another structure of this formula, a measured one (COD 1524398) in space group Pm-3m."]}, "run_times": {"this_property": ["r²SCAN single point with band energies, 9 runs (4 atoms, 3,456 k-points, spin-polarised): from 25 s to 35 s (both of those: bands at 320 k-points) on 16 vCPUs (AMD EPYC), summing to 4.3 min.", "BoltzTraP2, band interpolation and Boltzmann transport, 3 runs (4 atoms, 15 bands): from 28 s (338 irreducible k-points) to 65 s (2,577 irreducible k-points) on 4 vCPUs (Intel Xeon), summing to 2.2 min.", "Together these used 78 vCPU-minutes."]}}